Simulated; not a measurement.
{"formula": "Fe3Sn", "space_group": "I4/mmm", "property": "plasma frequency and Fermi velocity", "method": {"name": "r²SCAN", "program": "The DFT code and BoltzTraP2 26.3.1", "known_error": "In our tests on 28 metals, its plasma frequencies missed the measured ones by 13% in the median and were mostly too high, most of all in the magnets Fe and FeSn, at 1.7 and 2.6 times the measured."}, "notes": ["BoltzTraP2 interpolated the bands from 330 irreducible k-points. The sums over the Fermi surface are at 300 K, without spin–orbit coupling. The plasma frequency is Drude's, unscreened. All electrons are taken to have one mean free path λ, which isn't calculated. Correlations that make electrons heavier are left out.", "These are the figures of the magnetic order that is given, and can change much with that order.", "The remaining notes are on the crystal's structure and ground state.", "r²SCAN puts the magnetic metals Cr, Fe and Co too low in energy beside many of their compounds, so one that has been made can seem unstable, most of all where that element is among its competing phases. r²SCAN puts grey tin, the reference for Sn, about 0.1 eV per atom too far below white tin, the metal (against the real difference in Mehl et al., arXiv:2010.07168). So a metal's formation energy can be about 0.1 eV too high for each Sn atom, as our fit to measured intermetallics also finds, with a wide scatter. That changes its energy above the hull only where elemental Sn is a competing phase.", "r²SCAN can give a metal moments that are too large, or that the real one lacks, and can choose the wrong order."], "structure": {"cell": {"a": 3.99, "c": 6.988}, "sites": [["Fe", "2a", 0, 0, 0], ["Fe", "4d", 0, 0.5, 0.25], ["Sn", "2b", 0, 0, 0.5]], "relaxed_in": "r²SCAN", "starting_structure": "a calculated one from the Open Quantum Materials Database"}, "values": {"plasma_frequency_eV": 6.17, "rms_fermi_velocity_1e5_m_per_s": 6.05, "resistivity_times_mean_free_path_1e-16_ohm_m2": 10.5, "lowest_plasma_frequency_eV": 6.16, "highest_plasma_frequency_eV": 6.19, "resistivity_times_mean_free_path_along_best_axis_1e-16_ohm_m2": 10.0, "resistivity_times_mean_free_path_along_worst_axis_1e-16_ohm_m2": 11.5, "spin_polarisation_of_current_percent": 79}, "ground_state": {"method": "r²SCAN", "program": "dft", "energy_above_hull_meV_per_atom": 119, "magnetic_order": "ferromagnetic"}, "notes_on_the_results": {"notes": ["The plasma frequency is 6.16 eV in the ab plane and 6.19 along c, with a root mean square of 6.17.", "The resistivity times λ is 10.0 × 10⁻¹⁶ Ω m² in the ab plane and 11.5 along c, with a harmonic mean of 10.5.", "The mean plasma frequency is 5.85 eV for the majority spin and 1.99 eV for the minority spin, which add in squares. In these sums the two spins have 0.15 and 0.40 states per eV and atom, with root-mean-square velocities of 10.8 and 2.29 × 10⁵ m/s. With one relaxation time, the current's spin polarisation is 79%, in favour of the majority spin.", "The remaining notes are on the crystal's structure and ground state.", "Another structure of this formula, a measured one (COD 1538363) in space group P6_3/mmc, lies 54 meV per atom below the crystal."]}, "run_times": {"this_property": ["r²SCAN single point with band energies, 3 runs (4 atoms, 3,888 k-points, spin-polarised): from 9 s (bands at 330 k-points) to 11 s (bands at 320 k-points) on 16 vCPUs (AMD EPYC), summing to 30 s.", "BoltzTraP2, band interpolation and Boltzmann transport, 2 runs (4 atoms): 16 s (6 bands, 163 irreducible k-points) and 20 s (7 bands, 330 irreducible k-points) on 4 vCPUs (Intel Xeon).", "Together these used 10 vCPU-minutes."]}}